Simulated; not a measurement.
{"formula": "Tl3Ni2PaO6", "space_group": "C2/m", "property": "orbital make-up of the electronic states", "method": {"name": "r²SCAN+U (U = 2.4 eV on Ni), with Löwdin's projections of the states", "program": "our DFT code", "known_error": "In our tests on eleven compounds of Cr to Ni, VASP's U, which acts on other orbitals than our DFT code's, gave the d states 1 to 9 points more of the valence edge, in one made the lowest empty state another band's, and moved the d states' centre up by up to 0.4 eV and the anion's p down by up to 0.6 in the five where those were compared, while another choice of orbitals often changes a share by 10 to 60% of itself."}, "notes": ["Our DFT code projects the states on free atoms' orbitals, made orthogonal by Löwdin's method, and our own script averages over energy, so counts and shares are approximate.", "A shell's centre is the mean energy of the middle 80% of its filled states, over all its element's atoms, and its marks are the means around their 10% and 90% points. Its count includes its share of the bonds, so a formally empty shell has one too.", "What a shell has below the lowest energy that is counted, as in the 2s bands of N, O and F, is left out, so its count can be short.", "Energies are from the valence-band top, and states are counted down to −12 eV, or −17 for Tl 6s. A shell may have gaps between its marks, so its centre is a mean and needn't be a level. Weight in a distant band can pull a mark far out, and the centre too.", "The U lowers the filled states of the shell that it acts on and raises the empty ones, so these figures depend on its size.", "In reality the 5f states of Pa are much changed by spin–orbit coupling and by correlation, which are left out, so their figures are only a rough guide.", "The shares of the highest filled and the lowest empty state are means over any states that are degenerate with them. Those within 0.3 eV can differ, since a flatter band nearby can outweigh that state.", "The rest of the states lies in shells that aren't named, such as most elements' outer s, or in no orbital, as between the atoms. Most metals' empty p shells aren't projected on, so their neighbours' counts and shares take in part of that weight.", "The d shell of Pa is wide enough to take in part of the neighbours' states, so its weight in the filled states can be too high.", "These states are calculated without spin–orbit coupling, which would split Tl 6p.", "The remaining notes are on the crystal's structure and ground state.", "Few compounds of Pa have been made, so a missing competing phase is likelier than usual.", "In our tests on oxides of divalent Mn or Ni, the gap in r²SCAN with a U was mostly too narrow, by up to 1.8 eV.", "With spin–orbit coupling a gap in r²SCAN+U is usually too narrow, so it needn't be nearer the real one than the gap without.", "r²SCAN+U can choose the wrong magnetic order, or give one to a crystal that really has none."], "values": {"filled_shells": {"Tl 6s": {"electrons_per_atom": 1.6, "centre_eV": -4.15, "lower_mark_eV": -7.4, "upper_mark_eV": -0.6}, "Tl 6p": {"electrons_per_atom": 0.9, "centre_eV": -4.16, "lower_mark_eV": -7.6, "upper_mark_eV": -1.3}, "Ni 3d": {"electrons_per_atom": 8.2, "centre_eV": -2.99, "lower_mark_eV": -5.1, "upper_mark_eV": -1.2}, "Pa 6d": {"electrons_per_atom": 1.7, "centre_eV": -3.96, "lower_mark_eV": -6.0, "upper_mark_eV": -1.9}, "Pa 5f": {"electrons_per_atom": 1.6, "centre_eV": -2.02, "lower_mark_eV": -4.2, "upper_mark_eV": -0.5}, "O 2p": {"electrons_per_atom": 4.9, "centre_eV": -2.46, "lower_mark_eV": -4.8, "upper_mark_eV": -0.6}}, "shares_within_0.3_eV_of_the_valence_band_top_percent": {"O 2p": 67, "Ni 3d": 14, "Tl 6s": 10, "Pa 5f": 4, "Tl 6p": 2, "the rest": 4}, "shares_within_0.3_eV_of_the_conduction_band_bottom_percent": {"Tl 6p": 60, "O 2p": 25, "Pa 5f": 4, "Tl 6s": 2, "Ni 3d": 2, "the rest": 7}, "shares_of_the_highest_filled_state_percent": {"O 2p": 54, "Tl 6s": 25, "Ni 3d": 11, "Pa 5f": 4, "Tl 6p": 1, "the rest": 4}, "shares_of_the_lowest_empty_state_percent": {"Tl 6p": 61, "O 2p": 27, "Pa 5f": 5, "the rest": 7}}, "structure": {"cell": {"a": 5.601, "b": 9.71, "c": 6.75, "beta": 105.88}, "sites": [["Tl", "2a", 0, 0, 0], ["Tl", "4g", 0, 0.3289, 0], ["Ni", "4h", 0, 0.1665, 0.5], ["Pa", "2d", 0, 0.5, 0.5], ["O", "4i", 0.2169, 0, 0.6674], ["O", "8j", 0.2254, 0.3302, 0.6698]], "relaxed_in": "r²SCAN+U (U = 2.4 eV on Ni)", "starting_structure": "a calculated one from the Alexandria database"}, "ground_state": {"method": "r²SCAN+U", "program": "our DFT code", "energy_above_hull_meV_per_atom": 151, "magnetic_order": "antiferromagnetic"}, "run_times": {"this_property": ["Our DFT code, r²SCAN+U single point with density of states (24 atoms, 108 k-points, 720-point k-mesh for the density of states, spin-polarised): 4.3 min on 16 vCPUs (Intel Xeon)."]}}